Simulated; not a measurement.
{"formula": "YCuO3", "space_group": "Pnma", "property": "surface energy and band edges", "of": {"face": "(0 1 0)", "terminations": ["half a plane of O, with Cu at 0.34 Å beneath it as cut", "half a plane of O, with YO at 1.39 Å beneath it as cut"]}, "method": {"name": "r²SCAN on a slab, with HSE06 for the band edges that are marked so", "program": "dft", "known_error": "We haven't tested such a face's values against measurement."}, "notes": ["The surface stress is rough: in our test on one face of a metal, it went from 0.8 to 1.9 N/m with the mesh and the thickness.", "The cut leaves half of one plane on each side, and a face that ends in a whole plane can have very different values.", "The cut breaks 15.5 Y–O (2.33 to 2.48 Å) and 12.4 Cu–O (1.83 to 2.43 Å) bonds per nm², for the two new faces together.", "The slab's two sides differ, so its energy and stress are their means, and any pair of numbers is in the order of the terminations.", "The slab is bare and stoichiometric. A learned potential (PET-OMat) chose its cut and starting positions, from which r²SCAN relaxed it, with its middle held. A reconstruction may have been missed."], "caution": "Some of these results are doubtful; see the notes after them.", "values": {"mean_surface_energy_J_per_m2": 1.8, "ionisation_energy_eV": null, "electron_affinity_eV": null, "mean_tensile_surface_stress_averaged_over_directions_N_per_m": 2.4, "outer_atoms_move_out_from_slab_middle_A": [{"O": -0.02}, {"O": -0.18}]}, "structure": {"cell": {"a": 6.22, "b": 6.959, "c": 5.199}, "sites": [["Y", "4c", 0.1039, 0.25, 0.4757], ["Cu", "4a", 0, 0, 0], ["O", "4c", 0.4555, 0.25, 0.6192], ["O", "8d", 0.155, 0.5495, 0.7074]], "relaxed_in": "r²SCAN", "starting_structure": "a calculated one from the Materials Project", "slab": {"atoms": 120, "thickness_A": 20.9, "surface_cell": {"a": 6.22, "b": 10.4, "gamma": 90.0}}}, "ground_state": {"method": "r²SCAN", "program": "dft", "energy_above_hull_meV_per_atom": 31, "magnetic_order": "none"}, "notes_on_the_results": {"notes": ["Once relaxed, the slab seems to have an electric field inside, which tilts its levels from one face to the other. So its levels are unreliable, and aren't given as values.", "Relaxing forms new Cu–O bonds of 1.81 Å in place of severed ones.", "The slab has no gap, because its faces have states of their own or charge passes between them. Moments or a larger reconstruction could open a gap and lower the energy.", "Another cut of this face gives 1.8 J/m².", "Another cut of this face, which the learned potential puts about as low or lower, wasn't calculated to the end or failed a check.", "The remaining notes are on the crystal's structure and ground state.", "Another structure of this formula, one from Alexandria in space group Pbcm, lies 23 meV per atom below the crystal.", "In r²SCAN, a gap as narrow as this crystal's is often half the real one, or less."]}, "run_times": {"this_property": ["The learned potential PET-OMat, first guess at the structure, which DFT may not use (20 atoms): 8 s on 4 vCPUs (AMD EPYC).", "The learned potential PET-OMat, screening and relaxations of candidate slabs, 3 runs (at most 128 atoms): from 2.2 min (1 face) to 6.3 min (13 faces) on 16 vCPUs, summing to 13 min.", "r²SCAN relaxation in a fixed cell, 9 runs (cell with vacuum): from 25 s (40 atoms, 20 k-points, 5 steps) to 4.9 min (120 atoms, 24 k-points, 6 steps) on 16 vCPUs (AMD EPYC), summing to 17 min.", "r²SCAN single point, 18 runs: from 12 s (40 atoms, 75 k-points) to 5.4 min (120 atoms, 54 k-points, cell with vacuum) on 16 vCPUs (AMD EPYC), summing to 28 min.", "r²SCAN single point, 4 runs: from 18 s (20 atoms, 150 k-points) to 42 s (40 atoms, 12 k-points, cell with vacuum) on 4 vCPUs (AMD EPYC), summing to 1.8 min.", "r²SCAN single point with band energies, 3 runs (cell with vacuum): from 71 s (60 atoms, 30 k-points, bands at 22 k-points) to 4.2 min (120 atoms, 15 k-points, bands at 17 k-points) on 16 vCPUs (AMD EPYC), summing to 7.7 min.", "r²SCAN single point with band energies, 2 runs (20 atoms, bands at 1 k-point): 17 s (90 k-points) and 19 s (108 k-points) on 4 vCPUs (AMD EPYC).", "HSE06 single point with band energies (20 atoms, 90 k-points, bands at 2 k-points): 37 s on 16 vCPUs (AMD EPYC).", "HSE06 single point, 4 runs (cell with vacuum): from 1.7 min (40 atoms, 12 k-points) to 16 min (80 atoms, 8 k-points) on 16 vCPUs (AMD EPYC), summing to 27 min.", "Together these used 25 vCPU-hours.", "These runs were for 5 cuts of its faces together."]}}